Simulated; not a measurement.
{"formula": "Y3Co2Pd", "space_group": "P4/mmm", "property": "magnetic ground state among collinear orders", "method": {"name": "r²SCAN", "program": "dft", "known_error": "On metals of V to Ni other than oxides and halides in our tests, it told rightly whether a magnet has a net moment or is an antiferromagnet in 82 of 96, made strong magnets' net moments 14% too large on average, and gave moments to 13 of 22 that have no magnetic order. Its competing phases and elements may have used any of our builds. Put on one zero, their energies agreed within 0.13 meV per atom in nine of ten, but about one magnetic run in fifty ended in another state."}, "notes": ["The moments are spins alone, and a site's is that within a sphere whose radius is about 0.4 of its atom's shortest bond.", "A label such as Y1 counts that element's sites, in the structure's order.", "The polarisation is averaged over about 0.1 eV.", "Moments that are too large can reverse the polarisation's sign, as they do in iron.", "r²SCAN puts the magnetic metals Cr, Fe and Co too low in energy beside many of their compounds, so one that has been made can seem unstable, most of all where that element is among its competing phases.", "In our tests r²SCAN made most magnetic metals' net moments too large, a few by over half. A weak moment can be several times too large, and even a large one may not be real."], "caution": "Some of these results are doubtful; see the notes after them.", "values": {"magnetic_order": "ferromagnetic", "kind_of_order_is_decided_in_this_method": true, "net_moment_μB_per_formula_unit": 1.17, "magnetisation_T": 0.11, "site_moments_μB": {"Y1": -0.29, "Y2": -0.17, "Co": 1.44}, "spin_polarisation_at_fermi_level_percent": 40, "list_of_orders": [{"order": "parallel spins", "energy_meV_per_magnetic_atom": 0}, {"order": "spins opposed in none of the Co–Co pairs at 3.43 Å, none at 3.45 Å and all at 6.80 Å", "energy_meV_per_magnetic_atom": 35}, {"order": "spins opposed in none of the Co–Co pairs at 3.43 Å, all at 3.45 Å and none at 6.80 Å", "energy_meV_per_magnetic_atom": 56}, {"order": "spins opposed in 1/4 of the Co–Co pairs at 3.43 Å, none at 3.45 Å and none at 6.80 Å", "energy_meV_per_magnetic_atom": 64}, {"order": "spins opposed in all of the Co–Co pairs at 3.43 Å, none at 3.45 Å and none at 6.80 Å", "energy_meV_per_magnetic_atom": 176}]}, "structure": {"cell": {"a": 3.434, "c": 10.248}, "sites": [["Y", "1a", 0, 0, 0], ["Y", "2g", 0, 0, 0.3257], ["Co", "2h", 0.5, 0.5, 0.1684], ["Pd", "1d", 0.5, 0.5, 0.5]], "relaxed_in": "r²SCAN", "starting_structure": "a calculated one from the Alexandria database"}, "ground_state": {"method": "r²SCAN", "program": "dft", "energy_above_hull_meV_per_atom": 7}, "notes_on_the_results": {"notes": ["By their coarse meshes of k-points, the list's energies can be several meV off.", "The opposed moments on Y are too small to count in the order's name, and over 0.5 μB they would make it ferrimagnetic.", "This is the lowest state found from 14 collinear starts. The list's distances and energies, per Co, are from rougher runs with fewer k-points, on the structure relaxed from parallel spins. With the two compared states relaxed and with the full k-points, the best other state lies 34 meV per Co higher. The list leaves out further states, from +64 up."]}}